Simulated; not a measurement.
{"formula": "CaCo(AsO4)F", "space_group": "C2/c", "property": "effective masses", "method": {"name": "r²SCAN+U without spin–orbit coupling or phonons, as the bare bands' conductivity masses, averaged over each edge's carriers at 300 K", "program": "The DFT code and BoltzTraP2 26.3.1"}, "notes": ["A carrier's mass is the harmonic mean over directions.", "The distance to the next band is the least at one k-point, among the states within 0.1 eV of the edge.", "The moments are held in their order, which a real crystal may have lost at 300 K. Another order, even of nearly the same energy, can halve or double a heavy mass.", "These masses can depend strongly on the U, and with the same U two codes differed by a quarter in one of our tests. Real carriers in such a crystal may hop as small polarons, which are left out.", "The remaining notes are on the crystal's structure and ground state.", "In our tests on oxides, the gap in r²SCAN with a U missed measured ones by 0.5 eV on average, and was about as often too wide as too narrow.", "r²SCAN+U can choose the wrong magnetic order, or give one to a crystal that really has none."], "caution": "Some of these results are doubtful; see the notes after them.", "values": {"electron_mass_mₑ": 0.49, "electron_masses_by_direction_mₑ": {"at 3° from [10−1]": 0.46, "along b": 0.48, "at 7° from [101]": 0.53}, "electron_density_of_states_mass_mₑ": 0.48, "effective_density_of_conduction_states_at_300_K_per_cm3": 8.3e+18, "distance_to_the_next_conduction_band_of_its_spin_eV": 0.23, "hole_mass_mₑ": 12, "hole_masses_by_direction_mₑ": {"at 8° from c": 5.5, "at 8° from the normal to the bc plane": 34, "along b": 36}, "hole_density_of_states_mass_mₑ": 18, "effective_density_of_valence_states_at_300_K_per_cm3": 1.9e+21, "distance_to_the_next_valence_band_of_its_spin_eV": 0.0}, "structure": {"cell": {"a": 6.726, "b": 9.038, "c": 7.147, "beta": 114.42}, "sites": [["Ca", "4e", 0, 0.3366, 0.25], ["Co", "4a", 0, 0, 0], ["As", "4e", 0, 0.6808, 0.25], ["O", "8f", 0.116, 0.2157, 0.6241], ["O", "8f", 0.1771, 0.4367, 0.9254], ["F", "4e", 0, 0.0918, 0.25]], "relaxed_in": "r²SCAN+U (U = 2.3 eV on Co)", "starting_structure": "a calculated one from the Open Quantum Materials Database"}, "ground_state": {"method": "r²SCAN+U", "program": "dft", "energy_above_hull_meV_per_atom": 0, "magnetic_order": "antiferromagnetic"}, "notes_on_the_results": {"notes": ["Two bands of one spin meet at the valence top, to within 5 meV.", "The magnetic cell is twice as large as the crystal's primitive cell. That folds the bands, so the next band can be the same one, brought from another wavevector."], "on_the_method": {"known_error": "We have no test on magnets or on bands as narrow as its holes', whose masses depend strongly on the functional and the U, and whose real carriers often hop as small polarons."}}, "run_times": {"this_property": ["r²SCAN+U single point with band energies, 5 runs (32 atoms, 96 k-points, spin-polarised): from 47 s (bands at 50 k-points) to 2.7 min (bands at 320 k-points) on 16 vCPUs (AMD EPYC), summing to 8.7 min.", "BoltzTraP2, band interpolation and Boltzmann transport (32 atoms, 16 bands, 422 irreducible k-points): 8 s on 4 vCPUs (AMD EPYC).", "Together these used 2.3 vCPU-hours."]}}